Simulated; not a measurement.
{"formula": "Ti3O3N2", "space_group": "Cm", "property": "band gap", "method": {"name": "HSE06, without phonons or spin–orbit coupling, but for the values that name the coupling", "program": "dft", "known_error": "In our tests on 25 oxides of early transition metals to which it gave 2 to 4 eV, HSE06 missed the measured gap, mostly an edge of absorption, by 0.4 eV on average, and was usually too wide."}, "notes": ["Coordinates of k are in the reciprocal axes of the conventional cell."], "caution": "The crystal's structure or ground state is in some doubt; see the notes after the results.", "structure": {"cell": {"a": 9.812, "b": 3.777, "c": 9.899, "beta": 90.57}, "sites": [["Ti", "2a", 0, 0, 0], ["Ti", "2a", 0.0079, 0, 0.3932], ["Ti", "2a", 0.0652, 0, 0.6951], ["Ti", "2a", 0.675, 0, 0.1936], ["Ti", "2a", 0.7204, 0, 0.4966], ["Ti", "2a", 0.73, 0, 0.8882], ["O", "2a", 0.1121, 0, 0.1842], ["O", "2a", 0.5503, 0, 0.0184], ["O", "2a", 0.6155, 0, 0.6898], ["O", "2a", 0.8186, 0, 0.3256], ["O", "2a", 0.909, 0, 0.8215], ["O", "2a", 0.9099, 0, 0.559], ["N", "2a", 0.1694, 0, 0.8663], ["N", "2a", 0.1708, 0, 0.5209], ["N", "2a", 0.5591, 0, 0.3649], ["N", "2a", 0.8192, 0, 0.0599]], "relaxed_in": "r²SCAN", "starting_structure": "a calculated one from the Alexandria database"}, "values": {"band_gap_eV": 2.98, "gap_type": "indirect", "valence_top_at": "Γ", "conduction_bottom_at": "zone-boundary point k = (1, 0, 0)", "least_direct_gap_eV": 3.06, "least_direct_gap_at": "Γ", "band_gap_with_spin_orbit_eV": 2.98}, "ground_state": {"method": "r²SCAN", "program": "dft", "energy_above_hull_meV_per_atom": 36, "band_gap_eV": 2.07, "magnetic_order": "none"}, "notes_on_the_results": {"notes": ["Spin–orbit coupling doesn't change the gap in r²SCAN on this structure, and so is taken not to change HSE06's.", "The remaining notes are on the crystal's structure and ground state.", "Another structure of this formula, one from the Materials Project in space group Cm too but with its atoms arranged differently, lies 26 meV per atom below the crystal."]}, "run_times": {"this_property": ["HSE06 single point with band energies (16 atoms, 60 k-points, bands at 6 k-points): 59 s on 16 vCPUs (AMD EPYC).", "r²SCAN+SOC single point with band energies (16 atoms, 48 k-points, with a search for the band edges over many further k-points): 46 s on 16 vCPUs (AMD EPYC).", "Together these used 28 vCPU-minutes.", "Of these, the runs added for a study of the band edges with spin–orbit coupling (methods run: r²SCAN+SOC) used 12 vCPU-minutes.", "A calculation may also rest on runs that weren't added for it."]}}